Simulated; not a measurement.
{"formula": "Hf3Ni2Rh", "space_group": "Cmmm", "property": "electric field gradients and quadrupole couplings", "method": {"name": "r²SCAN", "program": "our DFT code", "known_error": "In our tests on 74 crystals, 83 quadrupole couplings of various elements lay typically 10% from the measured ones, and within 25% four times in five, though small ones can be far off."}, "notes": ["The gradients are for atoms at rest. Vzz is the tensor's principal value of largest size. A coupling is the size of eQVzz/h, for the isotope's tabulated quadrupole moment Q (Stone, IAEA, INDC(NDS)-0833, 2021). A site's number counts its element's sites in the structure's order.", "Spin–orbit coupling is left out, which can move the gradients at and beside Hf. In our tests it moved some heavy elements' by next to nothing, and Bi's in Bi₂Se₃ by over half.", "The gradient at Ni is less sure than the known error says. In our repeats of gradients over 0.3 × 10²¹ V/m² that passed our other checks, our DFT code's and VASP's sizes differed by over a quarter at 17 of 48 sites of Ni and 12 of 44 of Ir, against 4% of all others."], "caution": "Some of these results are doubtful; see the notes after them.", "structure": {"cell": {"a": 4.444, "b": 13.844, "c": 3.18}, "sites": [["Hf", "2a", 0, 0, 0], ["Hf", "4i", 0, 0.3275, 0], ["Ni", "4j", 0, 0.1518, 0.5], ["Rh", "2c", 0.5, 0, 0.5]], "relaxed_in": "r²SCAN", "starting_structure": "a calculated one from the Alexandria database"}, "values": {"sites": {"Hf1": {"Vzz_1e21_V_per_m2": 2.79, "asymmetry": 0.88, "Vzz_axis": "along b", "isotope": "177Hf", "quadrupole_coupling_size_MHz": 227, "highest_NQR_line_MHz": 44.6}, "Hf2": {"Vzz_1e21_V_per_m2": -2.45, "asymmetry": 0.4, "Vzz_axis": "along b", "isotope": "177Hf", "quadrupole_coupling_size_MHz": 199, "highest_NQR_line_MHz": 42.1}, "Ni": {"Vzz_1e21_V_per_m2": 0.37, "asymmetry": 0.49, "isotope": "61Ni", "quadrupole_coupling_size_MHz": 1.44, "highest_NQR_line_MHz": 0.749}, "Rh": {"Vzz_1e21_V_per_m2": -6.2, "asymmetry": 0.11}}}, "ground_state": {"method": "r²SCAN", "program": "our DFT code", "energy_above_hull_meV_per_atom": 92, "magnetic_order": "none"}, "notes_on_the_results": {"notes": ["At Ni and Rh, a coarser mesh of k-points may change the gradient by up to a quarter, or by 0.04 × 10²¹ V/m² where it is small.", "Where the asymmetry is near 1, Vzz's sign and axis say little."]}, "run_times": {"this_property": ["Our DFT code, r²SCAN single point with electric field gradients (6 atoms, 4,200 k-points): 31 s on 16 vCPUs (AMD EPYC).", "Our DFT code, r²SCAN single point with electric field gradients (6 atoms, 1,920 k-points): 71 s on 4 vCPUs (Intel Xeon).", "Together these used 13 vCPU-minutes."]}}